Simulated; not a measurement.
{"formula": "Cs2CuNbSe4", "space_group": "Fddd", "property": "the paramagnet's gap, local moments and mass enhancement, from its d electrons' repulsion", "method": {"name": "DFT+DMFT, starting from the crystal as relaxed in r²SCAN+rVV10", "program": "w2dynamics 1.1.5; Quantum ESPRESSO 7.5; TRIQS 4.0.2", "settings": {"double_counting": "fixed", "bands": "pbesol", "kelvin": 600, "anion_u": true}, "run_in": "PBEsol+DMFT at 600 K with a fixed double counting", "by_quantity": ["band gap: PBEsol+DMFT at 600 K with a fixed double counting, paramagnetic"], "in_general": "Dynamical mean-field theory solves open d shells' density–density repulsion by quantum Monte Carlo, without magnetic order, spin–orbit coupling or correlations between atoms. It starts from DFT, with a fixed U lowering anions' p levels. U is from linear response (±0.5 eV), and J 70% of the atom's. Gaps are mostly within 1 eV of measurement (Fe₂O₃'s is nearly doubled), γ within about threefold. Some Mott insulators stay metallic. This calculation starts from PBEsol's bands. In our tests its gaps on r²SCAN's and PBEsol's bands differed by up to about 0.8 eV, either way. On r²SCAN's its γ was lower in 9 of 10 metals, typically by 15%, and so further below measurement in 8. On r²SCAN's bands over a third of the high-spin oxides of Mn, Fe and Co didn't settle, and so got no values. On PBEsol's, the fluoride MnF₂'s gap is 2 to 4 eV too narrow. Quantum ESPRESSO gives the bands and U. TRIQS gives the orbitals and lattice sums, and w2dynamics the Monte Carlo, which TRIQS repeats. Our own scripts run the loop, fit the self-energy, and derive gaps, masses and γ.", "caveats": ["A broad band may give none, though it holds many states. The gap is found from a self-energy that is continued from imaginary frequencies, so gaps that differ by under about 0.4 eV may differ only by noise.", "Hund's coupling, the double counting and the use of a U on anions were chosen here to suit measured gaps, masses and heat capacities, perhaps including this crystal's."]}, "values": {"paramagnet's_state_by_DMFT_(insulator_semimetal_bad_metal_damped_metal_or_Fermi_liquid)": "insulator", "paramagnet's_gap_by_DMFT_in_eV": 1.7, "magnetic_ions'_share_of_the_states_at_the_poorer_edge_of_the_gap_by_DMFT_taken_as_0_if_there_is_no_gap_or_a_wide_band_sets_it_in_%": 0, "mass_enhancement_by_DMFT": null, "electronic_heat_capacity_coefficient_γ_by_DMFT_per_formula_unit_in_mJ/(mol_K²)": null, "paramagnet's_largest_lasting_local_moment_along_one_axis_by_DMFT_in_μB": 0, "largest_instantaneous_local_moment_along_one_axis_by_DMFT_in_μB": 1.68}, "structure": {"origin_choice": 2, "cell": {"a": 5.773, "b": 14.454, "c": 25.259}, "sites": [["Cs", "16g", 0.125, 0.125, 0.4461], ["Cu", "8a", 0.125, 0.125, 0.125], ["Nb", "8b", 0.125, 0.125, 0.625], ["Se", "32h", 0.1219, 0.2796, 0.9295]], "relaxed_in": "r²SCAN+rVV10", "starting_structure": "a measured one from the Crystallography Open Database"}, "notes_on_the_results": {"notes": ["DFT+DMFT of the paramagnet at 600 K, by w2dynamics and TRIQS on Quantum ESPRESSO's PBEsol bands without spin. The p levels are lowered by a fixed U, from linear response in other compounds: 3 eV on Se. The d shells have U from linear response and J at 70% of the free atom's: 3.0 and 0.48 eV for Nb. The response gave no sound U here, within the time allowed, for Nb, so the one above is what it usually gives that element in such crystals. Those of Cu have too few states just above or just below the Fermi level to count as open, and were left as bands. The double counting is fixed at the bands' own d counts, which holds the shells near those, in place of the density's feedback.", "The paramagnet is an insulator, with a gap of 1.7 eV, where the bands have a gap of 1.7 eV. In their nearest 0.5 eV, the main bodies of states are 3% Nb d on the filled side and 59% Nb d on the empty one.", "Nb's d shell holds 4.01 electrons with its share of the bonds (4.03 in the bands), and that number fluctuates by ±1.14. Electrons in each orbital (x lies along a, and z at right angles to a and b): e 0.68; e 0.78; t₂ (dxz) 0.84; t₂ (dxy) 0.86; t₂ (dyz) 0.86.", "Nb's moment is 1.68 μB at any instant, as a root mean square along one axis, and 0.00 μB of that lasts rather than being screened. Its d states peak at about −3.5, +1.2 and +1.8 eV from the middle of the gap. Peaks that lie over 1 eV away are rough, and may merge. A broad band may give none, though it holds many states. The gap is found from a self-energy that is continued from imaginary frequencies, so gaps that differ by under about 0.4 eV may differ only by noise."]}, "run_times": {"this_calculation": ["Quantum ESPRESSO, DFPT@PBEsol linear-response Hubbard U with its ground state, unfinished (16 atoms, 1 perturbed atom, coarse k- and q-meshes): 3.6 h on 16 vCPUs (AMD EPYC)."]}}